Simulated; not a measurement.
{"formula": "Rb4RhO4", "space_group": "I4/m", "property": "magnetocrystalline anisotropy and orbital moments", "method": {"name": "r²SCAN with spin–orbit coupling, in the projected form, by second variation, and then self-consistently", "program": "dft", "known_error": "Our tests hardly cover such a crystal, and so don't give its error. r²SCAN has no unique form for spins that can tilt. On 60 random magnets with small cells, in the DFT code but with older PAW data and coarser k-meshes, the spin–orbit part in its multicollinear form, which we trust less, differed from the projected form's by a median of 21%, and had the other sign for 6."}, "notes": ["These values belong to the calculated collinear order, which may well not be the real one, and another order would have others.", "With 4d and 5d ions we have set three insulators against measurements, whose sizes are uncertain by a factor of two or three. For SrRu₂O₆ and NaOsO₃ r²SCAN gave the measured easy axis, but a smaller size, by up to about five times, or fifteen with canting left out. For (NH₄)₂ReF₆, with rubidium standing in for its ammonium, it gave about twice the size that a powder's susceptibility suggests, and the other sign.", "The anisotropy is for 0 K, and includes the dipolar energy. We haven't tested the orbital moments against measurements.", "The remaining notes are on the crystal's structure and ground state.", "r²SCAN can choose the wrong magnetic order, or give one to a crystal that really has none."], "caution": "Some of these results are doubtful; see the notes after them.", "values": {"anisotropy_constant_MJ_per_m3": 0.93, "anisotropy_energy_meV_per_magnetic_atom": 1.1, "easy_axis": "[0.01 0 1]", "direction_is_clear_of_the_known_error": null, "orbital_moments_μB": {"spins along [0.01 0 1]": {"Rh": -0.003, "O": 0.01}, "spins along [0.39 1 0]": {"Rh": 0.087, "O": 0.001}}}, "structure": {"cell": {"a": 8.199, "c": 5.6}, "sites": [["Rb", "8h", 0.2061, 0.4039, 0], ["Rh", "2a", 0, 0, 0], ["O", "8h", 0.0705, 0.777, 0]], "relaxed_in": "r²SCAN", "starting_structure": "a calculated one from the Alexandria database"}, "ground_state": {"method": "r²SCAN", "program": "dft", "energy_above_hull_meV_per_atom": 0, "magnetic_order": "antiferromagnetic"}, "notes_on_the_results": {"notes": ["In the calculated order, spins are opposed in all of the Rh–Rh pairs at 5.60 Å and in half at 6.44 Å. The real crystal's pattern can be another.", "These values may be far off, even in sign, since it is an insulator whose Rh has 4 of one spin's d orbitals, and 1 of the other's, over 80% full.", "Spin–orbit coupling is added to the collinear state by second variation, and then self-consistently. In r²SCAN the spin moments within atomic spheres are Rh ±1.34, O ±0.29 μB. Without spin–orbit coupling, and on a rough k-mesh, the gap is about 1.3 eV. With the coupling, the narrowest in the self-consistent runs is 1.26 eV.", "The easiest direction comes out as [0.01 0 1]. Spins along [0.39 1 0] cost 1.10 meV per magnetic atom more, and along [1 −0.39 −0.01], the hardest, 1.10. The barrier between the first two is K = 0.93 MJ/m³. The order has less symmetry than the crystal, and this is for the domain whose spins are reversed by the shortest step along [1 1 −1] and kept by that along [111].", "In meV per magnetic atom, the energy along [0.39 1 0] less that along [0.01 0 1] is made of +1.14 from spin–orbit coupling in second variation, −0.02 from making it self-consistent and −0.03 from the dipolar fields between the atoms (without a sample's shape). Half the change in each element's spin–orbit energy is Rb −0.12, Rh +1.23, O +0.20. That splits what two elements cause together equally between them, and would add up to the first part if second order were exact.", "Orbital moments are means over a site's atoms, projected on orthogonalised (Löwdin) atomic orbitals, in second variation, and positive where parallel to the atom's spin.", "The dipolar part is summed over the spin density of the run without spin–orbit coupling. It leaves out each atom's field on itself, taking an atom to be all the points that lie nearest to it. With touching spheres as the atoms, it would be −0.02 meV per magnetic atom, in place of −0.03.", "In its projected form, r²SCAN sees the spin density only along the direction that is being tested, so a tilt of the spins away from that direction has no exchange field.", "The finest k-mesh has 256 points, with a smearing of 0.05 eV. The directions are compared by their free energies at that smearing. The PAW data and the cutoff, of 594 eV, are the defaults of the DFT code.", "The remaining notes are on the crystal's structure and ground state.", "Without a U, the gap in r²SCAN of a compound with moments on an open d shell can be several times too narrow.", "The ground state leaves out spin–orbit coupling, which is strong on Rh, and can change or remove the moments, and with them the order and any gap."]}, "run_times": {"this_property": ["r²SCAN single point (18 atoms, 32 k-points, spin-polarised): 7 s on 16 vCPUs (Intel Xeon).", "NumPy and SciPy, dipolar sum over the spin density: 4 s on 16 vCPUs (Intel Xeon).", "r²SCAN single point with force-theorem magnetic anisotropy, continued from the converged state, 2 runs (18 atoms, 32 k-points, spin-polarised): 22 s and 75 s (256-point k-mesh for the non-self-consistent bands) on 16 vCPUs (Intel Xeon).", "r²SCAN+SOC single point, 6 runs (18 atoms, 256 k-points, non-collinear): 3.0 to 4.0 min each on 16 vCPUs (Intel Xeon), summing to 21 min.", "Together these used 6.1 vCPU-hours."]}}